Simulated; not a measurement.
{"formula": "BiRe2O6", "space_group": "C2/c", "property": "optical response and colour of a metal", "method": {"name": "r²SCAN", "program": "dft", "known_error": "In our tests on 21 metals, its reflectance near 633 nm missed the measured one by 4 percentage points in the median, but by 19 to 28 in copper, TiN and AuAl₂, and in an earlier test by 38 in VN."}, "notes": ["The spectrum is that of independent particles, without local fields or spin–orbit coupling. The free electrons' damping isn't calculated, but taken as 0.1 eV. The transitions between bands are smeared by 0.1 eV, and their lifetimes, which would smooth peaks and dips, are left out.", "A reflectance is a flat surface's at normal incidence, and the colour is that of its mirror reflection in daylight. They and ε are means over polarisations. The film is free-standing and has that mean ε, and the sunlight is AM1.5G. The sphere is far smaller than the wavelength, and a value for a range is a mean over photon energy. The dip is the lowest clear local minimum from 390 to 750 nm, and its place is only rough.", "The lowest plasmon is taken as the first energy at which ε₁ rises through zero with an ε₂ under 2, or under 5 if that zero is sharp. The strongest peak of energy loss can lie far higher. Over 8 eV ε₁ often grazes zero, so the plasmon can be many eV wide, and another zero could have counted. Its energy hasn't been tested against measurement."], "values": {"unscreened_plasma_energy_of_free_electrons_eV": 2.42, "least_unscreened_plasma_energy_over_polarisations_eV": 0.75, "polarisation_of_plasmon_and_onset": "in the direction in which the crystal conducts best", "lowest_plasmon_eV": 11.46, "interband_onset_eV": null, "reflectance_percent": {"450 nm": 22, "550 nm": 20, "633 nm": 27, "650 nm": 30}, "permittivity_at_633_nm": {"ε1": 1.2, "ε2": 5.4}, "dip_in_reflectance": {"wavelength_nm": 510, "reflectance_percent": 17}, "interband_ε2": {"0.5 eV": 13, "0.75 eV": 15, "1 eV": 14, "1.25 eV": 11, "1.5 eV": 11, "2 eV": 5.0, "3 eV": 4.1, "5 eV": 5.2}, "colour_CIELAB": {"L*": 53, "a*": 11, "b*": 0, "C*": 11}, "sunlight_absorbed_by_an_opaque_piece_percent": 64, "daylight_through_a_10_nm_film_percent": 67, "width_of_hyperbolic_range_eV": 0.25, "absorption_of_a_small_sphere_in_water_um2_per_um3": {"400 to 700 nm": 14, "700 to 1350 nm": 12}, "mean_interband_ε2_from_800_to_2500_nm": 13}, "structure": {"cell": {"a": 16.089, "b": 4.93, "c": 5.534, "beta": 92.3}, "sites": [["Bi", "4e", 0, 0.2241, 0.25], ["Re", "8f", 0.1817, 0.265, 0.8897], ["O", "8f", 0.0709, 0.096, 0.9175], ["O", "8f", 0.1397, 0.4738, 0.614], ["O", "8f", 0.2157, 0.0201, 0.1694]], "relaxed_in": "r²SCAN", "starting_structure": "a calculated one from the Materials Project"}, "ground_state": {"method": "r²SCAN", "program": "dft", "energy_above_hull_meV_per_atom": 0, "magnetic_order": "none"}, "notes_on_the_results": {"notes": ["The free electrons' plasma energy is 2.42 eV (2.9 along b, 2.9 along c and 0.8 perpendicular to the bc plane). The plasmon is given for light polarised in the direction in which the crystal conducts best. That polarisation's ε₁ first rises through zero at 1.42 eV, but with an ε₂ of 5.5 that is too damped to count as a plasmon. The lowest zero that is sharp, or has little loss, is the plasmon at 11.46 eV.", "Up to 8 eV, the mean ε₂ of the transitions between bands has local peaks of 15 at 0.8 eV and 12 at 4.1 eV. For light polarised in the direction in which the crystal conducts best, the ε₂ of the transitions between bands is already over 1 at 0.3 eV, the lowest energy that is looked at, so no onset is given. A clear window, in which it stays under 1 just above the plasmon, is looked for only where the plasmon lies under 5 eV.", "At 633 nm, by axis, ε is −0.63 + 8.2i at 11° from a, 1.9 + 4.3i along b and 2.2 + 3.6i at 13° from c. Depending on the polarisation, the reflectance runs from 18 to 41%, a contrast of 22 points by the unrounded values.", "Between 0.5 and 5 eV, a small sphere of it in water absorbs with its most prominent peak at 1.92 eV, where its cross-section for each volume is 19 μm² per μm³ and ε is −1.1 + 9.2i for the polarisation that absorbs most. By 5 eV that cross-section has risen further, to 49. The sphere's plasmon needs ε₁ near −3.5 and a small ε₂.", "From 0.3 eV, the lowest energy that is looked at, to 0.55 eV the crystal is hyperbolic: ε₁ is negative for one polarisation and positive for another, and in both larger in size than ε₂. The loss matters least at 0.30 eV, where ε is −76 + 47i along b and 15 + 7.6i perpendicular to the bc plane. Its upper end is set by the negative ε₁, and just beyond it ε is −17 + 17i along b."]}, "run_times": {"this_property": ["r²SCAN single point with independent-particle optics (18 atoms, 270 k-points, 91 empty bands): 81 min on 16 vCPUs (AMD EPYC)."]}}